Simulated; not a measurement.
{"formula": "K3NaBe2F8", "space_group": "P-3m1", "property": "band gap under pressure", "method": {"name": "r²SCAN, from cells of slightly less and more volume with the shape and atoms relaxed, at 0 K", "program": "dft", "known_error": "In our tests of r²SCAN on nine mostly stiff crystals without moments, the gap's dE/d ln V was on average 1.0 eV from the measured one and its dE/dP 7 meV per GPa, though a soft crystal's error per GPa can be many times that."}, "notes": ["The remaining notes are on the crystal's structure and ground state.", "The gap of a halide in r²SCAN is typically 25 to 35% too narrow, by our tests."], "values": {"gap_slope_with_pressure_meV_per_GPa": 155, "gap_slope_with_log_volume_eV": -6.07, "least_direct_gap_slope_with_log_volume_eV": -5.99, "hydrostatic_bulk_modulus_GPa": 39.1}, "structure": {"cell": {"a": 5.572, "c": 7.141}, "sites": [["K", "1a", 0, 0, 0], ["K", "2d", "1/3", "2/3", 0.3356], ["Na", "1b", 0, 0, 0.5], ["Be", "2d", "1/3", "2/3", 0.7736], ["F", "2d", "1/3", "2/3", 0.9848], ["F", "6i", 0.1831, 0.8169, 0.6903]], "relaxed_in": "r²SCAN", "starting_structure": "a calculated one from the Materials Project"}, "ground_state": {"method": "r²SCAN", "program": "dft", "energy_above_hull_meV_per_atom": 0, "band_gap_eV": 7.94, "magnetic_order": "none"}, "notes_on_the_results": {"notes": ["With 2% less and more volume (steps of 0.02 in ln V), and the shape and atoms relaxed, the pressure changes by +0.82 and −0.74 GPa, which is a bulk modulus of 39.1 GPa. Each 1% of volume changes a by 0.35% and c by 0.30%.", "The r²SCAN gap changes by +123 meV when squeezed and by −120 meV when stretched, so dE/d ln V is −6.07 eV and dE/dP is 155.1 meV per GPa.", "The least direct gap changes by +121 meV when squeezed and by −119 meV when stretched, so its dE/d ln V is −5.99 eV and its dE/dP is 153.3 meV per GPa."]}, "run_times": {"this_property": ["r²SCAN relaxation in a fixed cell, 5 runs (14 atoms, 243 k-points): from 6 s (2 steps) to 11 s (4 steps) on 16 vCPUs, summing to 46 s.", "r²SCAN single point with band energies, 3 runs (14 atoms, 4×4×4 k-mesh): from 14 s (bands at 30 k-points) to 17 s (bands at 36 k-points) on 4 vCPUs (Intel Xeon), summing to 46 s.", "Together these used 15 vCPU-minutes."]}}